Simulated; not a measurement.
{"formula": "NpPd2Ge2", "space_group": "I4/mmm", "property": "orbital make-up of the electronic states", "method": {"name": "r²SCAN, with Löwdin's projections of the states", "program": "our DFT code", "known_error": "In our tests on 61 crystals, our DFT code and VASP agreed within 0.05 eV on a centre and 1 point on a share nine times in ten, but another choice of orbitals often changes a share by 10 to 60% of itself, and typically moves a centre by 0.1 eV, or by 0.3 for an early metal's d and 0.7 for a metal's p."}, "notes": ["Our DFT code projects the states on free atoms' orbitals, made orthogonal by Löwdin's method, and our own script averages over energy, so counts and shares are approximate.", "A shell's centre is the mean energy of the middle 80% of its filled states, over all its element's atoms, and its marks are the means around their 10% and 90% points. Its count includes its share of the bonds, so a formally empty shell has one too.", "Energies are from the Fermi level, and states are counted down to −12 eV, or −17 for Np 6d, Ge 4s and Ge 4p. A shell may have gaps between its marks, so its centre is a mean and needn't be a level. Weight in a distant band can pull a mark far out, and the centre too.", "In reality the 5f states of Np are much changed by spin–orbit coupling and by correlation, which are left out, so their figures are only a rough guide.", "Densities of states are of both spins, and are converged to about 5%, except beside narrow peaks and in dips. Those at the Fermi level are averaged over about 0.1 eV, so beside a steep edge they take in its tail.", "The rest of the states lies in shells that aren't named, such as most elements' outer s, or in no orbital, as between the atoms. Most metals' empty p shells aren't projected on, so their neighbours' counts and shares take in part of that weight.", "The d shell of Np is wide enough to take in part of the neighbours' states, so its weight in the filled states and at the Fermi level can be too high.", "The remaining notes are on the crystal's structure and ground state.", "A partly filled 5f shell has several states in r²SCAN, and a calculation can end in one that is up to 0.1 eV per atom above the lowest, with another gap and another ranking of the magnetic orders. In our tests, r²SCAN's volumes for metals with moments on uranium, plutonium or americium ran from 6% too small to 15% too large.", "The ground state's moments on neptunium are the spins alone, without the orbital moments that spin–orbit coupling brings. The real moments on neptunium, and their order, may be quite different, and in many such metals they vanish.", "DFT can miss strong correlation in the 5f bands of neptunium, so the real states at the Fermi level may be quite different.", "r²SCAN can give a metal moments that are too large, or that the real one lacks, and can choose the wrong order."], "caution": "The crystal's structure or ground state is in some doubt; see the notes after the results.", "structure": {"cell": {"a": 4.288, "c": 10.184}, "sites": [["Np", "2a", 0, 0, 0], ["Pd", "4d", 0, 0.5, 0.25], ["Ge", "4e", 0, 0, 0.3797]], "relaxed_in": "r²SCAN", "starting_structure": "a calculated one from the Materials Project"}, "values": {"filled_shells": {"Np 6d": {"electrons_per_atom": 2.2, "centre_eV": -2.8, "lower_mark_eV": -8.5, "upper_mark_eV": -0.3}, "Np 5f": {"electrons_per_atom": 4.1, "centre_eV": -0.95, "lower_mark_eV": -1.7, "upper_mark_eV": -0.6}, "Pd 4d": {"electrons_per_atom": 9.2, "centre_eV": -3.46, "lower_mark_eV": -5.0, "upper_mark_eV": -1.6}, "Ge 4s": {"electrons_per_atom": 1.3, "centre_eV": -9.16, "lower_mark_eV": -10.7, "upper_mark_eV": -3.8}, "Ge 4p": {"electrons_per_atom": 2.8, "centre_eV": -3.34, "lower_mark_eV": -6.2, "upper_mark_eV": -0.5}}, "states_at_the_fermi_level_per_eV_per_atom": 0.52, "mean_states_per_eV_per_atom_in_ranges_from_the_fermi_level": {"−1.5 to 0 eV": 1.11, "−0.3 to 0 eV": 0.63, "0 to 0.3 eV": 0.44, "0 to 1.5 eV": 0.69}, "shares_at_the_fermi_level_percent": {"Ge 4p": 27, "Pd 4d": 26, "Np 6d": 24, "Np 5f": 13, "Ge 4s": 4, "the rest": 6}, "states_at_the_fermi_level_per_eV_per_atom_of_its_element": {"Np 6d": 0.63, "Np 5f": 0.34, "Pd 4d": 0.34, "Ge 4s": 0.048, "Ge 4p": 0.35}}, "ground_state": {"method": "r²SCAN", "program": "our DFT code", "energy_above_hull_meV_per_atom": 0, "magnetic_order": "antiferromagnetic"}, "notes_on_the_results": {"notes": ["Within 1.5 eV of the Fermi level the density of states, per eV and atom and averaged over about 0.1 eV, is highest (2.47) at −0.95 eV. It stays above half of that from −1.13 to −0.73 eV. Within 1.5 eV of the Fermi level it is lowest (0.37) at +0.35 eV.", "The remaining notes are on the crystal's structure and ground state.", "In its magnetic order, a distortion strains the crystal by up to 0.7% and shifts atoms by up to 0.01 Å, which is averaged out in the structure that is given."]}, "run_times": {"this_property": ["Our DFT code, r²SCAN single point with density of states, with its SCF unconverged (10 atoms, 9×9×9 k-mesh, 17×17×17 k-mesh for the density of states, spin-polarised): 4.9 min on 16 vCPUs (AMD EPYC).", "Our DFT code, r²SCAN single point with density of states (10 atoms, 9×9×9 k-mesh, 17×17×17 k-mesh for the density of states, spin-polarised): 8.7 min on 32 vCPUs (AMD EPYC).", "Together these used 5.9 vCPU-hours."]}}